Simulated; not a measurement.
{"formula": "K3Na2AgF9", "space_group": "C2/m", "property": "a calculation that gave no result", "of": {"calculation": "magnetocrystalline anisotropy", "settings": {"functional": "r2SCAN", "self-consistent": false}}, "method": {"name": "magnetocrystalline anisotropy, for the crystal as relaxed in r²SCAN", "program": "dft"}, "notes": ["The remaining notes are on the crystal's structure and ground state.", "Without a U, r²SCAN can turn an insulating oxide or halide with moments into a metal.", "r²SCAN can give a metal moments that are too large, or that the real one lacks, and can choose the wrong order."], "caution": "The crystal's structure or ground state is in some doubt; see the notes after the results.", "structure": {"cell": {"a": 10.394, "b": 5.97, "c": 7.426, "beta": 92}, "sites": [["K", "2a", 0, 0, 0], ["K", "4i", 0.3386, 0, 0.2757], ["Na", "4i", 0.3312, 0, 0.8253], ["Ag", "2c", 0, 0, 0.5], ["F", "2b", 0, 0.5, 0], ["F", "4e", 0.25, 0.25, 0], ["F", "4i", 0.1271, 0, 0.6958], ["F", "8j", 0.1016, 0.2398, 0.3726]], "relaxed_in": "r²SCAN", "starting_structure": "a calculated one from the Alexandria database"}, "ground_state": {"method": "r²SCAN", "program": "dft", "energy_above_hull_meV_per_atom": 37, "magnetic_order": "ferromagnetic"}, "notes_on_the_results": {"notes": ["The anisotropy is not settled, since the spins' response to spin–orbit coupling comes out unstable. An unstable response may be the method's fault, or the calculated collinear order may be no minimum.", "The remaining notes are on the crystal's structure and ground state.", "The crystal's relaxation moved far from the starting structure.", "The crystal's relaxation began in space group P-3m1 with 15 atoms in the primitive cell, and didn't keep that symmetry.", "The ground state's Fermi level lies about 0.1 eV below a gap of about 0.4 eV, with 1 hole between them for every 15 atoms."]}, "run_times": {"this_calculation": ["r²SCAN single point with force-theorem magnetic anisotropy, stopped by an error, 3 runs (15 atoms, 196 k-points, spin-polarised): 57 s to 2.7 min each on 16 vCPUs (Intel Xeon), summing to 5.5 min."]}}